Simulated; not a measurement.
{"formula": "HfPdZnIn", "space_group": "F-43m", "property": "relaxed structure and formation energy", "method": {"name": "r²SCAN", "program": "dft", "known_error": "On alloys and other crystals with few anions or none in our tests, it missed measured formation enthalpies by 0.05 eV per atom and volumes by 1.5% on average. Its competing phases and elements may have used any of our builds. Put on one zero, their energies agreed within 0.13 meV per atom in nine of ten, but about one magnetic run in fifty ended in another state."}, "notes": ["A learned potential took the relaxation's first steps, and DFT finished it. No distortion of lower symmetry was looked for, except any that an order of spins or orbitals brings, so the crystal may be unstable against one.", "The values with spin–orbit coupling rest on a further run, with no atom moved. All the others leave it out.", "The hull is built from a list of measured and predicted phases of these elements, in the same method. Most of those were relaxed by a learned potential and then loosely by DFT, which in a few left the potential's cell as it was.", "In our tests the cohesive energies of 22 transition metals missed by 0.4 eV per atom on average, and a compound carries its elements' errors in proportion.", "The states at the Fermi level are averaged over about 0.1 eV.", "Our list of phases has no other structure of this formula, so none was compared."], "structure": {"cell": {"a": 6.541}, "sites": [["Hf", "4a", 0, 0, 0], ["Pd", "4c", 0.25, 0.25, 0.25], ["Zn", "4d", 0.75, 0.75, 0.75], ["In", "4b", 0.5, 0.5, 0.5]], "relaxed_in": "r²SCAN", "before_relaxation": {"source": "a calculated one from the Alexandria database", "space_group": "F-43m", "cell": {"a": 6.593}, "sites": [["Hf", "4a", 0, 0, 0], ["Pd", "4c", 0.25, 0.25, 0.25], ["Zn", "4d", 0.75, 0.75, 0.75], ["In", "4b", 0.5, 0.5, 0.5]]}}, "values": {"formation_energy_eV_per_atom": -0.433, "energy_above_hull_meV_per_atom": 65, "cohesive_energy_eV_per_atom": 4.02, "band_gap_eV": 0.0, "states_at_fermi_level_per_eV_per_atom": 0.33, "unenhanced_sommerfeld_coefficient_mJ_per_K2_per_mol_of_atoms": 0.77, "density_g_per_cm3": 11.04, "volume_Å3_per_atom": 17.49, "magnetic_order": "none", "formation_energy_with_spin_orbit_eV_per_atom": -0.431, "band_gap_with_spin_orbit_eV": 0.0, "states_at_fermi_level_with_spin_orbit_per_eV_per_atom": 0.33, "dimensions_of_bonding": 3, "is_polar": false, "nearest_neighbours_Å": {"Hf–Pd": 2.83, "Hf–Zn": 2.83, "Pd–In": 2.83}, "neighbours": {"Hf": "4 Pd at 2.83 Å, 4 Zn at 2.83 Å and 6 In at 3.27 Å", "Pd": "4 Hf at 2.83 Å, 4 In at 2.83 Å and 6 Zn at 3.27 Å", "Zn": "4 Hf at 2.83 Å, 4 In at 2.83 Å and 6 Pd at 3.27 Å", "In": "4 Pd at 2.83 Å, 4 Zn at 2.83 Å and 6 Hf at 3.27 Å"}, "lowest_mixture_of_other_formulas": [{"formula": "HfZn2", "space_group": "Fd-3m", "share_of_atoms": 0.375, "formation_energy_eV_per_atom": -0.288, "structure_is_from": "the Materials Project"}, {"formula": "HfPdIn", "space_group": "P-62c", "share_of_atoms": 0.25, "formation_energy_eV_per_atom": -0.609, "structure_is_by_analogy": true}, {"formula": "Pd2In3", "space_group": "P-3m1", "share_of_atoms": 0.208, "formation_energy_eV_per_atom": -0.556, "structure_is_from": "the Materials Project"}, {"formula": "Pd2HfIn", "space_group": "Fm-3m", "share_of_atoms": 0.167, "formation_energy_eV_per_atom": -0.733, "structure_is_from": "the Materials Project"}], "energy_above_that_mixture_meV_per_atom": 65}, "notes_on_the_results": {"notes": ["The formation energy is relative to hcp Hf, fcc Pd (ferromagnetic in r²SCAN, unlike the real metal; the moments lower that metal by about 10 meV per Pd atom), hcp Zn and tetragonal In.", "No lower state came from starting with parallel spins."]}, "run_times": {"relaxation_and_ground_state": ["The learned potential PET-MAD, first guess at the structure, which DFT may not use (4 atoms): 10 s on 4 vCPUs (AMD EPYC).", "r²SCAN single point, 4 runs (4 atoms): from 5 s (8×8×8 k-mesh, light settings) to 8 s (8×8×8 k-mesh, spin-polarised, light settings) on 4 vCPUs (AMD EPYC), summing to 26 s.", "r²SCAN relaxation, 2 runs (4 atoms): 15 s (15×15×15 k-mesh, 2 steps) and 17 s (8×8×8 k-mesh, 4 steps) on 4 vCPUs.", "r²SCAN single point with band energies (4 atoms, 9×9×9 k-mesh, bands at 108 k-points): 10 s on 4 vCPUs (AMD EPYC).", "r²SCAN single point with density of states (4 atoms, 2,000 k-points): 11 s on 4 vCPUs (AMD EPYC).", "r²SCAN+SOC single point with density of states (4 atoms, 2,000 k-points): 13 s on 16 vCPUs (AMD EPYC).", "Together these used 9.4 vCPU-minutes."]}}